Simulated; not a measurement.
{"formula": "NaGdIn2Br6", "space_group": "C2", "property": "refractive index and optical absorption", "method": {"name": "r²SCAN+rVV10 by independent particles, moved to HSE06's gap, without excitons, local fields, phonons or spin–orbit coupling", "program": "dft", "known_error": "We have no test on magnets, and in our tests on 54 other crystals with direct gaps over 1.2 eV, it missed the refractive index measured below the gap by 3% on average."}, "notes": ["In a magnet one shift for all transitions is crude, and those within an ion's own shell, which colour many such crystals, are missing. r²SCAN+rVV10 misplaces the f levels of Gd, so the transitions from or to them are unreliable.", "Spin–orbit coupling, which is left out, may change the gap and this spectrum.", "The onsets share the error of HSE06's gap. In our tests on 31 oxides and halides of Zn, Cd, Ga, In, Ge, Sn or Sb, HSE06's gap was nearly always narrower than the measured one, by 0.55 eV on average.", "The remaining notes are on the crystal's structure and ground state.", "The gap of a halide in r²SCAN+rVV10 is typically 25 to 35% too narrow, by our tests.", "r²SCAN+rVV10 can choose the wrong magnetic order, or give one to a crystal that really has none."], "caution": "Some of these results are doubtful; see the notes after them.", "values": {"refractive_index_at_long_wavelengths": 1.91, "electronic_permittivity": 3.64, "refractive_index_at_589_nm": 1.97, "refractive_index_at_589_nm_by_polarisation": {"at 32° from c": 1.94, "at 49° from a": 1.98, "along b": 2.0}, "birefringence_at_long_wavelengths": 0.044, "birefringence_at_589_nm": 0.055, "abbe_number": 20, "onset_of_direct_absorption_at_1_per_μm_eV": 3.68, "onset_above_band_gap_eV": 0.14, "onset_of_direct_absorption_at_10_per_μm_eV": 4.59, "direct_absorption_at_589_nm_per_μm": 0, "efficiency_of_an_ideal_solar_cell_0.5_μm_thick_by_direct_absorption_percent": 0.5}, "structure": {"cell": {"a": 7.623, "b": 13.165, "c": 7.497, "beta": 107.57}, "sites": [["Na", "2a", 0, 0, 0], ["Gd", "2a", 0, 0.6683, 0], ["In", "2a", 0, 0.3301, 0], ["In", "2b", 0, 0.4829, 0.5], ["Br", "4c", 0.1957, 0.8262, 0.2275], ["Br", "4c", 0.2326, 0.6533, 0.7664], ["Br", "4c", 0.2435, 0.5235, 0.2246]], "relaxed_in": "r²SCAN+rVV10", "starting_structure": "a calculated one, made by putting other elements into a structure from the Materials Project or the Crystallography Open Database and relaxing it with the learned potential PET-OMat"}, "ground_state": {"method": "r²SCAN+rVV10", "program": "dft", "energy_above_hull_meV_per_atom": 66, "magnetic_order": "ferromagnetic", "kind_of_order_is_decided_in_this_method": false}, "notes_on_the_results": {"notes": ["Every transition is moved up by 1.36 eV, which makes the least direct gap 3.56 eV, as in HSE06. That is also its band gap, to within 0.02 eV.", "The transition across r²SCAN+rVV10's least direct gap, at Γ, is forbidden or nearly so: its Kane energy 2|p|²/m is under 0.01 eV. The first transition at that point whose mean Kane energy is 1 eV or more lies 0.93 eV higher.", "Some polarisation reaches 1 per μm at 3.66 eV, but from 4.08 to 4.44 eV none does, and only at 4.72 eV do they all. The first polarisation lies at 52° from a and the last at 3° from a, 55° apart. In between, the strongest absorption falls back to 0.63 per μm, at 4.24 eV.", "Up to 11 eV, the mean ε₂, smoothed by 0.1 eV, has peaks of 5.2 at 5.4 eV and 5.7 at 7.0 eV.", "A weaker band lies below the main absorption, and the onset at 1 per μm may be either's.", "The remaining notes are on the crystal's structure and ground state.", "The magnetic order is undecided, since the lowest states are too close to rank with confidence. The spins lie 7.5 Å or more apart and hardly couple, so they would be paramagnetic at all but the lowest temperatures."]}, "run_times": {"this_property": ["HSE06 single point with band energies (10 atoms, 3×3×3 k-mesh, bands at 6 k-points, spin-polarised): 83 s on 16 vCPUs (Intel Xeon).", "r²SCAN+rVV10 single point with independent-particle optics (10 atoms, 120 k-points, 60-point k-mesh for the optics, 125 bands, k·p interpolation between the k-points, spin-polarised): 1.8 min on 16 vCPUs (Intel Xeon).", "r²SCAN+rVV10 single point with independent-particle optics (10 atoms, 120 k-points, 1 k-point for the optics, 33 empty bands, spin-polarised): 1.8 min on 16 vCPUs (Intel Xeon).", "Together these used 79 vCPU-minutes."]}}